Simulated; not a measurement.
{"formula": "CoPtCuGa", "space_group": "F-43m", "property": "relaxed structure and formation energy", "method": {"name": "r²SCAN", "program": "our DFT code", "known_error": "On magnetic metals in our tests, it missed measured formation enthalpies by 0.08 eV per atom and volumes by 2% on average. Its competing phases and elements may have used any of our builds. Put on one zero, their energies agreed within 0.13 meV per atom in nine of ten, but about one magnetic run in fifty ended in another state."}, "notes": ["A learned potential took the relaxation's first steps, and DFT finished it. No distortion of lower symmetry was looked for, except any that an order of spins or orbitals brings, so the crystal may be unstable against one.", "The values with spin–orbit coupling rest on a further run, with no atom moved and the spins started along c. All the others leave it out. In our tests on six compounds, our DFT code and VASP differed by 0.01 eV per atom on average in the coupling's effect on the formation energy.", "The hull is built from a list of measured and predicted phases of these elements, in the same method. Most of those were relaxed by a learned potential and then loosely by DFT, which in a few left the potential's cell as it was.", "In our tests the cohesive energies of 22 transition metals missed by 0.4 eV per atom on average, and a compound carries its elements' errors in proportion.", "The states at the Fermi level are averaged over about 0.1 eV.", "Our list of phases has no other structure of this formula, so none was compared.", "r²SCAN puts the magnetic metals Cr, Fe and Co too low in energy beside many of their compounds, so one that has been made can seem unstable, most of all where that element is among its competing phases. In our tests, the formation energies of CoSb, Co₂P, Zr₂Co, HfCo₂, FeGe, FeSi and Cr₃Si lay about 0.1 to 0.2 eV per atom above measured ones, but those of Pt's alloys with Cr or Fe (CrPt₃, FePt, FePt₃ and Fe₃Pt) lay about as far below.", "r²SCAN can give a metal moments that are too large, or that the real one lacks, and can choose the wrong order."], "values": {"formation_energy_eV_per_atom": -0.276, "energy_above_hull_meV_per_atom": 78, "cohesive_energy_eV_per_atom": 4.56, "band_gap_eV": 0.0, "states_at_fermi_level_per_eV_per_atom": 0.32, "unenhanced_sommerfeld_coefficient_mJ_per_K2_per_mol_of_atoms": 0.76, "density_g_per_cm3": 12.29, "volume_Å3_per_atom": 13.08, "magnetic_order": "antiferromagnetic", "kind_of_order_is_decided_in_this_method": true, "net_moment_μB_per_formula_unit": 0.0, "formation_energy_with_spin_orbit_eV_per_atom": -0.264, "band_gap_with_spin_orbit_eV": 0.0, "states_at_fermi_level_with_spin_orbit_per_eV_per_atom": 0.33, "dimensions_of_bonding": 3, "is_polar": false, "nearest_neighbours_Å": {"Co–Cu": 2.57, "Co–Ga": 2.57, "Pt–Cu": 2.57}, "neighbours": {"Co": "4 Cu at 2.57 Å, 4 Ga at 2.57 Å and 6 Pt at 2.97 Å", "Pt": "4 Cu at 2.57 Å, 4 Ga at 2.57 Å and 6 Co at 2.97 Å", "Cu": "4 Co at 2.57 Å, 4 Pt at 2.57 Å and 6 Ga at 2.97 Å", "Ga": "4 Co at 2.57 Å, 4 Pt at 2.57 Å and 6 Cu at 2.97 Å"}, "lowest_mixture_of_other_formulas": [{"formula": "PtGa", "space_group": "P6_3/mmc", "share_of_atoms": 0.5, "formation_energy_eV_per_atom": -0.708, "structure_is_from": "Alexandria"}, {"formula": "Co", "share_of_atoms": 0.25}, {"formula": "Cu", "share_of_atoms": 0.25}], "energy_above_that_mixture_meV_per_atom": 78}, "structure": {"cell": {"a": 5.938}, "sites": [["Co", "4a", 0, 0, 0], ["Pt", "4b", 0.5, 0.5, 0.5], ["Cu", "4c", 0.25, 0.25, 0.25], ["Ga", "4d", 0.75, 0.75, 0.75]], "relaxed_in": "r²SCAN", "before_relaxation": {"source": "a calculated one from the Alexandria database", "space_group": "F-43m", "cell": {"a": 5.937}, "sites": [["Co", "4a", 0, 0, 0], ["Pt", "4b", 0.5, 0.5, 0.5], ["Cu", "4c", 0.25, 0.25, 0.25], ["Ga", "4d", 0.75, 0.75, 0.75]]}}, "notes_on_the_results": {"notes": ["The formation energy is relative to ferromagnetic fcc Co (lower in r²SCAN than its usual form), fcc Pt, fcc Cu and α-Ga."]}, "run_times": {"relaxation_and_ground_state": ["The learned potential PET-OMat, first guess at the structure, which DFT may not use (4 atoms): 13 s on 4 vCPUs (Intel Xeon).", "Our DFT code, r²SCAN single point, 8 runs: from 7 s (4 atoms, 9×9×9 k-mesh, light settings) to 67 s (8 atoms, 864 k-points, spin-polarised) on 4 vCPUs (Intel Xeon), summing to 4.1 min.", "Our DFT code, r²SCAN relaxation (4 atoms, 9×9×9 k-mesh, spin-polarised, 5 steps): 20 s on 4 vCPUs (Intel Xeon).", "Our DFT code, r²SCAN relaxation (4 atoms, 16×16×16 k-mesh, spin-polarised, 2 steps): 11 s on 16 vCPUs (Intel Xeon).", "Our DFT code, r²SCAN single point with band energies (8 atoms, 864 k-points, bands at 213 k-points, spin-polarised): 43 s on 16 vCPUs (Intel Xeon).", "Our DFT code, r²SCAN single point with density of states (8 atoms, 196 k-points, 1,568-point k-mesh for the density of states, spin-polarised): 16 s on 16 vCPUs (Intel Xeon).", "Our DFT code, r²SCAN+SOC single point with density of states (8 atoms, 196 k-points, 1,568-point k-mesh for the density of states): 2.4 min on 16 vCPUs (Intel Xeon).", "Together these used 76 vCPU-minutes."]}}